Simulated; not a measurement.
{"formula": "La3CuSnS7", "space_group": "P6_3", "property": "spontaneous polarisation and its reversal", "method": {"name": "r²SCAN, with a search for a non-polar structure from which the Berry phase could be followed, at 0 K", "program": "The DFT code, with our own scripts for that search", "known_error": "The error of these figures isn't known, since our tests against measurement counted no such run."}, "notes": ["Of six far references that were found, DFT was given only the two that a learned potential, PET-OMat, chose after relaxing each itself. No value here is the potential's.", "The search can miss a real ferroelectric, as in our tests it did NaNO₂, which reverses by turning its groups.", "The values leave out spin–orbit coupling.", "The remaining notes are on the crystal's structure and ground state.", "r²SCAN puts Cu's and Ag's filled d levels too high, so such a compound's gap is typically 0.6 to 1.1 eV too narrow, and can close."], "caution": "Some of these results are doubtful; see the notes after them.", "structure": {"cell": {"a": 10.334, "c": 6.137}, "sites": [["La", "6c", 0.1352, 0.3569, 0], ["Cu", "2a", 0, 0, 0.0492], ["Sn", "2b", "1/3", "2/3", 0.4246], ["S", "2b", "1/3", "2/3", 0.8091], ["S", "6c", 0.0917, 0.5743, 0.2602], ["S", "6c", 0.0962, 0.2489, 0.5345]], "relaxed_in": "r²SCAN", "starting_structure": "a calculated one from the Materials Project"}, "values": {"spontaneous_polarisation_μC_per_cm2": null, "switching_barrier_upper_bound_meV_per_atom": null, "polar_well_depth_upper_bound_meV_per_atom": null, "ideal_switching_field_upper_bound_MV_per_cm": null}, "ground_state": {"method": "r²SCAN", "program": "dft", "energy_above_hull_meV_per_atom": 0, "magnetic_order": "none"}, "notes_on_the_results": {"notes": ["This run failed a check, so its figures are only in these notes, as calculated, and aren't given as values. The non-polar structure that was found is so distant that, without a firm path to it, it says little of the polar well.", "No polarisation or barrier is given. The reference is a non-polar structure halfway to the reversed crystal, but it has no gap, or one under 0.15 eV, in r²SCAN (whose gaps are usually too narrow). Each atom is taken straight to a nearby place of its kind in the reversed copy, so routes on which a group turns far, and most on which layers slide, aren't tried.", "Relaxed with its symmetry held, the reference has space group P-1, and came out 171 meV per atom above the crystal.", "With its own axes and origin, it has a = 5.642 Å, b = 10.342 Å, c = 10.409 Å, alpha = 64.13°, beta = 89° and gamma = 87.39°, with La at 2i (0.2316, 0.3498, 0.3539), La at 2i (0.2376, 0.8468, 0.8355), La at 2i (0.2655, 0.2945, 0.8227), Cu at 2i (0.2536, 0.4962, 0.0001), Sn at 2i (0.1897, 0.9077, 0.3134), S at 1a (0, 0, 0), S at 1b (0, 0, 0.5), S at 1d (0.5, 0, 0), S at 1h (0.5, 0.5, 0.5), S at 2i (0.1152, 0.6448, 0.4256), S at 2i (0.2419, 0.6315, 0.1204), S at 2i (0.2567, 0.6038, 0.7607), S at 2i (0.2578, 0.2545, 0.1264) and S at 2i (0.3845, 0.1362, 0.6424).", "Another reference, in space group P6_3/mmc, lies 235 meV per atom above the crystal. It gives no polarisation, since it has no gap, or one under 0.15 eV, in r²SCAN (whose gaps are usually too narrow).", "The search found only far references, which take a large shear, or a shift of over 1.2 Å for some atom or 0.56 Å as a root mean square. A real crystal may well not switch by so long a route."]}, "run_times": {"this_property": ["The learned potential PET-OMat, screening of polarisation-switching paths (24 atoms, 6 paths): 29 s on 4 vCPUs (Intel Xeon).", "r²SCAN relaxation, 5 runs (24 atoms): from 16 s (112 k-points, 5 steps) to 1.7 min (180 k-points, 7 steps) on 16 vCPUs (AMD EPYC), summing to 4.4 min.", "r²SCAN single point, 2 runs (24 atoms): 15 s (225 k-points) and 36 s (180 k-points) on 16 vCPUs (AMD EPYC).", "Together these used 86 vCPU-minutes."]}}